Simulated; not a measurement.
{"formula": "HgZn3Te4", "space_group": "Pmn2_1", "property": "point defect", "of": {"defect": "interstitial Zn"}, "method": {"name": "HSE06 supercell at one k-point, with the atoms held where r²SCAN+rVV10 left them after a search in PBEsol, and corrected for its size", "program": "VASP 6.6.1, with our DFT code for the band gap and the permittivities, and pydefect 0.10.1 for the correction", "known_error": "This sort of defect wasn't checked systematically, but donors' levels deeper than 0.1 eV were 0.3 eV from measured ones on average, and anion vacancies' 0.5 eV."}, "notes": ["Charges from +2 to 0 were calculated, in a supercell of 48 atoms whose images lie 10.4 Å apart. There, at one mean-value k-point, away from Γ, VASP relaxed seven defect structures with PBEsol, and then, with r²SCAN+rVV10, the best at each charge that the defect held. A relaxation stops, often at its first step in the second functional, once it is predicted to gain under 4 meV more in the first or 8 meV in the second, and that gain is counted. One that runs out of steps may have up to 50 meV left. The size correction (after Kumagai and Oba) uses a static permittivity of 11.6 to 12.3 by axis.", "Each charge's spin was chosen at a k-point that splits degenerate levels, and in PBEsol unless another came close there, so a higher one may be the true one. Only its likeliest places were calculated, so a lower one may have been missed. Only the nearest neighbours are listed, so longer bonds may be left out.", "The remaining notes are on the crystal's structure and ground state.", "Without spin–orbit coupling, a narrow gap in r²SCAN+rVV10 of a compound of Sb, Te, Hg or Tl can be too wide as well as too narrow.", "With spin–orbit coupling a gap in r²SCAN+rVV10 is usually too narrow, so it needn't be nearer the real one than the gap without."], "caution": "Some of these results are doubtful; see the notes after them.", "structure": {"cell": {"a": 8.719, "b": 7.549, "c": 7.193}, "sites": [["Hg", "2a", 0, 0.1658, 0], ["Zn", "2a", 0, 0.8273, 0.4953], ["Zn", "4b", 0.2496, 0.335, 0.4935], ["Te", "2a", 0, 0.1617, 0.3906], ["Te", "2a", 0, 0.8155, 0.8617], ["Te", "4b", 0.2388, 0.6594, 0.3604]], "relaxed_in": "r²SCAN+rVV10", "starting_structure": "a calculated one from the Alexandria database"}, "values": {"host_band_gap_eV": 1.64, "stable_charges": [2, 1, 0], "further_charges_may_be_stable": true, "transition_levels": [{"charges": "+2/+1", "above_valence_band_eV": 0.71, "below_conduction_band_eV": 0.94}, {"charges": "+1/0", "above_valence_band_eV": 0.91, "below_conduction_band_eV": 0.74}]}, "ground_state": {"method": "r²SCAN+rVV10", "program": "our DFT code", "energy_above_hull_meV_per_atom": 9, "magnetic_order": "none"}, "notes_on_the_results": {"notes": ["VASP then ran HSE06 on three of the defect's structures and on the perfect cell, with the atoms held. Those are the states that were stable in r²SCAN or might become so, and the hybrid hasn't tested any other charge. The valence-band top is the perfect cell's highest level, moved by r²SCAN's step from its k-point to the true top, and the gap of 1.6 eV is HSE06's by our DFT code. These values leave out spin–orbit coupling, which narrows the ground state's gap by 0.25 eV.", "As the Fermi level rises through the gap, the defect's charge goes from +2 to +1, then 0. (+2/+1) lies 0.71 eV above the valence-band top and 0.94 eV below the conduction-band bottom. (+1/0) lies 0.91 eV above the valence-band top and 0.74 eV below the conduction-band bottom. No negative state was found to be stable in the gap.", "Counting from the valence-band top, the study from r²SCAN+rVV10's energies, in the same gap, has (+2/+1) at 0.67 eV; (+1/0) at 0.79 eV.", "At a charge of +2, it has 3 Te at 2.60 Å, 1 Hg at 2.83 Å and 2 Zn at 2.87 Å. At a charge of +1, with one unpaired electron and 42% of the atoms' spin on one Zn, it has 3 Zn at 2.77 to 3.01 Å, 6 Te at 2.83 to 3.35 Å and 1 Hg at 3.46 Å. At a charge of 0, it has 3 Zn at 2.71 to 2.99 Å, 4 Te at 2.79 to 3.08 Å and 1 Hg at 3.35 Å.", "No run was made at a negative charge, since the search stops where PBEsol shows no level of the defect's own for more electrons, so such a state isn't ruled out.", "The charge +1 is stable by only 0.10 eV, which is within this method's error, so it may not be stable at all."]}, "run_times": {"this_property": ["Our DFT code, r²SCAN single point, 2 runs (16 atoms): 12 s (24 k-points) and 52 s (96 k-points) on 4 vCPUs.", "Our DFT code, r²SCAN single point with band energies (16 atoms, 24 k-points, bands at 54 k-points): 18 s on 16 vCPUs (AMD EPYC).", "Our DFT code, r²SCAN single point with band energies, 2 runs (16 atoms): 21 s (54 k-points, bands at 4 k-points) and 34 s (24 k-points, bands at 9 k-points) on 4 vCPUs.", "Our DFT code, HSE06 single point with band energies (16 atoms, 36 k-points, bands at 2 k-points): 2.8 min on 32 vCPUs (AMD EPYC).", "Our DFT code, r²SCAN DFPT Γ-point phonons, permittivity and Born charges with their ground state (16 atoms, 48 k-points, 180-point k-mesh for the density and further k-points of its own for the field's response): 13 min on 16 vCPUs (Intel Xeon).", "pydefect, finite-size charge corrections, 9 runs: 2 to 3 s each on 4 vCPUs (AMD EPYC), summing to 23 s.", "Its runs, timed or not, include those on the perfect crystal, and the semilocal search for the defect's structures."]}}